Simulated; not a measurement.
{"material": "amorphous SiO₂/largely crystalline HfO₂ with an oxide layer of 75% Sr and 25% Ba", "family": "dipole layers between amorphous silica and largely crystalline hafnia", "design": {"dopant": "Ba", "codopant": "Sr", "share": 75}, "added_cations_1e14_per_cm2": {"Ba": 1.81, "Sr": 5.44}, "method": "Learned potentials made this structure. NEP89 quenched the two films, and PET-MAD relaxed them, and then, with every mass set to 25 u, melted the middle of the stack at 5000 K, held it at 3200 K for 4.5 ps, cooled it to 1400 K in 9 ps and then to 100 K, and relaxed it. r²SCAN at 500 eV (PAW, Γ point, dipole correction) then relaxed it for up to 12 steps, towards 0.12 eV/Å. Atoms tagged 0 stayed where the potentials put them, and those tagged 2 moved as one body. The undoped stacks' and crystalline oxides' values were calculated beforehand in the DFT code, with the same PAW files. A threshold shift is the vacuum step of a blank, which is the same stack with a layer of HfO₂, less this stack's.", "check_against_measurements": "This method missed its check: for six elements, differences between mean shifts were 0.32 V off, where 0.25 was allowed and predicting no change gives 0.44. That supports a large change's direction, and not its size. The other quantities are unchecked. No measured shift was compared for Ba. Measured with Sr alone, in other stacks: the most negative of five caps of unknown dose (Kirsch et al., Applied Physics Letters, 2008), whose shifts were 0.25 to 0.6 V in size (Sivasubramani et al., VLSI Symposium 2007).", "limits": "There is no silicon channel, gate metal or fixed charge, and the layer was put at the interface by hand. The potentials have no explicit long-range electrostatics. PET-MAD's energies favour large dipoles more than r²SCAN's do, so it probably exaggerates differences between layers. The slab's free faces can set its gap. The melt's height is fixed by an assumed volume for each oxide, which the added thickness mostly repeats.", "note": "This is one small glass. Its step scatters from glass to glass by 0.6 to 1.2 V, depending on the layer, so only the mean of many is a prediction. A state's shares are as the DFT code divides it among the atoms, and another division would give other shares.", "zero_of_the_shifts": "The blank only adds HfO₂ to HfO₂, which should shift nothing, yet its vacuum step lies 0.26 ± 0.05 V from that of the stack with no layer, for an unknown cause. So the zero of these shifts is unsure by about that much, and those from the blank were mostly more negative than the measured ones.", "threshold_shift_of_all_cells_V": {"mean": -1.08, "standard_error": 0.088, "cells": 127, "mean_from_the_stack_with_no_layer": -0.823}, "r2SCAN": {"vacuum_step_hafnia_less_silica_eV": 0.021, "slab_gap_eV": 3.649, "highest_filled_state_shares": {"Si": 0.0, "O": 0.95, "Hf": 0.04, "Sr": 0.01, "Ba": 0.0}, "lowest_empty_state_shares": {"Si": 0.29, "O": 0.64, "Hf": 0.01, "Sr": 0.06, "Ba": 0.01}, "threshold_shift_V": -1.647, "largest_force_left_eV_per_angstrom": 0.046, "dopants": {"Ba": {"effective_coordination_number": 6.03, "oxygen_bond_angstrom": 2.769, "share_of_its_oxygens_on_Si": 0.43, "share_of_its_oxygens_on_Hf": 0.71}, "Sr": {"effective_coordination_number": 5.87, "oxygen_bond_angstrom": 2.556, "share_of_its_oxygens_on_Si": 0.47, "share_of_its_oxygens_on_Hf": 0.83}}, "Si_O_Si_bridges": 42, "oxygens_on_one_Si": 12, "O_O_bonds": 0}, "structure_from_the_learned_potentials": {"cell_angstrom": [10.5, 10.5, 29.0], "elements": "Si Si O O Si O O Si O Si Si Si O O O O Si Si O O O O Si O O O O O Si O Si O O O O O Si O Si O Si O O O O O O O O O Si O Si Si Si Si O Si O O O O O Si Si O O O O O O Si O O O O O O Hf O O O O O Hf O O Hf O Hf O O Hf O O O Hf Hf O Hf Hf O O Hf O O O O Hf Hf O Hf Hf Hf O O O O Hf O O O O O O O Hf O Hf Hf O O Hf O O O O Hf Hf Hf O Hf O O O O Sr Ba O Sr O Sr Sr O Ba Sr O O O Sr", "tags": "1001111011100101110100101010010110101001110001111110100011100001001110101122122121122222211111211212222112122221212111122211111121222121212111221111111111111111", "positions_angstrom": [[6.714, 2.76, 13.991], [10.06, 7.42, 6.202], [2.42, 7.739, 7.34], [3.702, 8.026, 9.659], [9.888, 8.62, 12.74], [0.491, 3.552, 9.156], [6.631, 4.404, 13.937], [6.4, 3.985, 6.748], [4.568, 1.533, 10.644], [0.544, 0.603, 11.784], [6.273, 4.186, 18.871], [7.18, 6.887, 5.895], [9.618, 8.591, 7.254], [3.437, 0.889, 13.078], [2.889, 2.609, 8.264], [0.68, 9.087, 9.316], [8.456, 0.562, 9.894], [7.974, 3.491, 9.308], [6.654, 5.325, 5.806], [9.676, 0.492, 10.901], [2.307, 5.9, 5.544], [6.117, 7.909, 5.165], [3.006, 4.615, 11.259], [0.992, 3.598, 6.738], [3.903, 4.256, 9.947], [8.722, 7.001, 5.336], [0.126, 6.344, 9.571], [6.251, 1.048, 8.312], [8.091, 9.01, 7.618], [8.243, 2.351, 13.65], [3.432, 8.661, 8.19], [1.683, 0.664, 10.59], [0.332, 1.658, 12.973], [0.709, 1.144, 8.186], [7.04, 0.665, 10.72], [4.889, 4.062, 7.318], [0.135, 4.805, 10.057], [2.571, 5.163, 8.019], [4.986, 8.916, 5.79], [1.684, 7.634, 11.218], [1.467, 0.003, 9.088], [9.612, 8.035, 11.227], [0.806, 8.001, 5.298], [0.138, 6.085, 6.962], [6.625, 2.439, 6.167], [5.71, 2.115, 12.877], [6.562, 3.13, 10.04], [1.309, 4.678, 11.221], [8.634, 2.001, 9.074], [8.999, 4.406, 10.312], [3.316, 7.619, 11.211], [2.778, 10.134, 8.183], [0.405, 7.799, 10.27], [1.266, 2.675, 8.073], [3.678, 4.028, 8.384], [6.469, 0.862, 6.687], [3.581, 6.054, 11.652], [4.195, 1.962, 12.228], [6.254, 2.488, 15.509], [7.447, 4.266, 7.947], [7.717, 10.283, 6.631], [4.834, 8.659, 7.396], [3.55, 8.438, 5.103], [5.985, 1.596, 9.878], [1.484, 5.181, 6.793], [7.299, 7.582, 7.381], [3.365, 3.41, 12.293], [8.239, 9.676, 9.082], [8.751, 9.609, 13.254], [5.354, 0.035, 5.762], [4.0, 8.542, 12.275], [2.321, 7.546, 5.725], [0.692, 9.661, 12.588], [6.717, 0.094, 17.664], [3.632, 4.347, 23.846], [6.077, 7.841, 23.893], [9.924, 1.318, 18.797], [6.397, 6.089, 22.081], [7.514, 0.842, 22.361], [4.767, 9.338, 15.39], [3.676, 6.086, 21.885], [7.605, 0.236, 15.214], [2.234, 7.739, 20.17], [8.93, 9.589, 21.884], [7.514, 4.34, 22.367], [8.884, 7.842, 23.842], [3.631, 0.842, 23.836], [2.265, 7.838, 22.363], [6.072, 0.837, 23.886], [4.61, 7.939, 16.736], [4.686, 0.426, 19.505], [10.118, 1.983, 16.02], [9.523, 10.16, 19.819], [5.597, 5.481, 19.52], [8.878, 0.844, 23.838], [9.916, 9.932, 16.071], [0.815, 0.709, 17.178], [10.178, 6.089, 23.47], [8.749, 9.1, 18.433], [2.265, 4.341, 22.367], [4.93, 9.587, 23.465], [6.396, 2.592, 22.079], [1.15, 9.59, 22.083], [5.414, 4.594, 15.651], [2.257, 0.885, 20.36], [6.076, 4.336, 23.897], [4.739, 8.223, 19.8], [8.924, 2.595, 21.885], [4.928, 6.088, 23.473], [2.262, 0.841, 22.366], [3.675, 2.597, 21.887], [1.543, 7.713, 17.984], [7.517, 7.839, 22.367], [3.467, 2.425, 19.648], [1.146, 6.089, 22.076], [0.898, 9.586, 18.73], [2.079, 0.689, 15.716], [4.832, 6.446, 15.492], [9.367, 0.775, 14.525], [8.882, 4.347, 23.843], [3.678, 9.587, 21.881], [1.145, 2.59, 22.076], [7.724, 3.981, 19.577], [7.449, 8.061, 20.334], [3.222, 9.203, 17.733], [2.659, 4.284, 20.162], [3.151, 9.657, 19.708], [0.021, 6.442, 17.812], [10.177, 9.589, 23.472], [3.892, 6.385, 19.824], [0.827, 7.837, 23.893], [0.821, 0.841, 23.894], [4.927, 2.59, 23.472], [6.358, 8.122, 17.632], [0.825, 4.337, 23.893], [3.813, 3.584, 15.68], [3.634, 7.84, 23.835], [6.387, 9.554, 19.398], [10.176, 2.59, 23.47], [10.305, 6.711, 15.648], [8.46, 7.373, 16.033], [7.94, 9.276, 16.572], [6.401, 9.588, 22.073], [8.924, 6.092, 21.884], [5.238, 2.943, 18.779], [2.279, 2.039, 18.096], [9.019, 4.663, 13.154], [10.431, 3.624, 19.735], [10.444, 4.902, 14.966], [7.882, 2.134, 17.381], [1.515, 7.768, 15.999], [2.576, 9.34, 14.208], [4.42, 1.1, 16.583], [6.635, 4.582, 17.313], [6.04, 9.757, 13.124], [8.088, 6.59, 18.581], [10.217, 7.377, 13.682], [7.689, 0.5, 20.221], [3.252, 6.565, 17.942], [1.738, 2.992, 14.709]]}, "structure_after_r2SCAN": {"cell_angstrom": [10.5, 10.5, 29.0], "elements": "Si Si O O Si O O Si O Si Si Si O O O O Si Si O O O O Si O O O O O Si O Si O O O O O Si O Si O Si O O O O O O O O O Si O Si Si Si Si O Si O O O O O Si Si O O O O O O Si O O O O O O Hf O O O O O Hf O O Hf O Hf O O Hf O O O Hf Hf O Hf Hf O O Hf O O O O Hf Hf O Hf Hf Hf O O O O Hf O O O O O O O Hf O Hf Hf O O Hf O O O O Hf Hf Hf O Hf O O O O Sr Ba O Sr O Sr Sr O Ba Sr O O O Sr", "tags": "1001111011100101110100101010010110101001110001111110100011100001001110101122122121122222211111211212222112122221212111122211111121222121212111221111111111111111", "positions_angstrom": [[6.718, 3.073, 13.909], [10.06, 7.42, 6.202], [2.42, 7.739, 7.34], [3.68, 8.035, 9.664], [9.783, 8.758, 12.669], [0.49, 3.563, 9.146], [6.55, 4.721, 13.846], [6.4, 3.985, 6.748], [4.578, 1.573, 10.64], [0.552, 0.614, 11.75], [6.135, 4.637, 18.852], [7.18, 6.887, 5.895], [9.618, 8.591, 7.254], [3.636, 0.944, 13.116], [2.889, 2.609, 8.264], [0.683, 9.091, 9.297], [8.46, 0.582, 9.868], [7.974, 3.496, 9.304], [6.654, 5.325, 5.806], [9.722, 0.535, 10.812], [2.307, 5.9, 5.544], [6.117, 7.909, 5.165], [3.004, 4.659, 11.239], [0.992, 3.598, 6.738], [3.915, 4.294, 9.934], [8.722, 7.001, 5.336], [0.059, 6.358, 9.557], [6.251, 1.048, 8.312], [8.091, 9.01, 7.618], [8.26, 2.727, 13.563], [3.432, 8.661, 8.19], [1.718, 0.668, 10.58], [0.354, 1.666, 12.935], [0.709, 1.144, 8.186], [7.059, 0.695, 10.712], [4.889, 4.062, 7.318], [0.123, 4.819, 10.041], [2.571, 5.163, 8.019], [4.986, 8.916, 5.79], [1.63, 7.585, 11.191], [1.47, 0.006, 9.091], [9.545, 8.109, 11.163], [0.806, 8.001, 5.298], [0.138, 6.085, 6.962], [6.625, 2.439, 6.167], [5.761, 2.38, 12.784], [6.558, 3.15, 10.02], [1.318, 4.723, 11.177], [8.622, 2.013, 9.034], [8.991, 4.416, 10.288], [3.257, 7.652, 11.228], [2.778, 10.134, 8.183], [0.36, 7.817, 10.254], [1.266, 2.675, 8.073], [3.678, 4.028, 8.384], [6.469, 0.862, 6.687], [3.587, 6.09, 11.647], [4.255, 2.065, 12.223], [6.258, 2.804, 15.428], [7.447, 4.266, 7.947], [7.717, 10.283, 6.631], [4.834, 8.659, 7.396], [3.55, 8.438, 5.103], [5.993, 1.615, 9.879], [1.484, 5.181, 6.793], [7.299, 7.582, 7.381], [3.318, 3.438, 12.26], [8.224, 9.682, 9.074], [8.736, 9.865, 13.118], [5.354, 0.035, 5.762], [3.875, 8.605, 12.3], [2.321, 7.546, 5.725], [0.685, 9.648, 12.503], [6.574, 0.475, 17.523], [3.471, 4.778, 23.707], [5.916, 8.273, 23.755], [9.807, 1.771, 18.714], [6.236, 6.521, 21.943], [7.353, 1.273, 22.223], [4.695, 9.557, 15.409], [3.515, 6.518, 21.747], [7.488, 0.49, 15.028], [2.049, 8.138, 20.034], [8.77, 10.02, 21.746], [7.353, 4.772, 22.229], [8.724, 8.273, 23.704], [3.47, 1.274, 23.698], [2.104, 8.27, 22.225], [5.911, 1.268, 23.748], [4.52, 8.241, 16.835], [4.476, 0.84, 19.29], [10.0, 2.325, 15.914], [9.386, 10.605, 19.728], [5.382, 6.012, 19.2], [8.717, 1.275, 23.699], [9.791, 10.296, 16.002], [0.697, 1.121, 17.092], [10.018, 6.52, 23.332], [8.662, 9.514, 18.347], [2.104, 4.772, 22.229], [4.769, 10.018, 23.326], [6.235, 3.023, 21.941], [0.99, 10.021, 21.945], [5.402, 4.875, 15.614], [2.092, 1.31, 20.222], [5.915, 4.768, 23.758], [4.518, 8.619, 19.515], [8.763, 3.026, 21.747], [4.766, 6.519, 23.334], [2.101, 1.273, 22.227], [3.514, 3.029, 21.748], [1.327, 8.122, 17.846], [7.356, 8.27, 22.228], [3.314, 2.813, 19.51], [0.985, 6.52, 21.938], [0.76, 10.022, 18.648], [1.961, 1.053, 15.622], [4.852, 6.734, 15.631], [9.277, 1.076, 14.432], [8.722, 4.778, 23.704], [3.517, 10.018, 21.742], [0.984, 3.021, 21.937], [7.477, 4.572, 19.767], [7.267, 8.508, 20.216], [2.973, 9.548, 17.559], [2.524, 4.742, 20.006], [2.949, 10.056, 19.546], [-0.16, 6.762, 17.763], [10.016, 10.02, 23.334], [3.613, 6.697, 19.681], [0.666, 8.268, 23.754], [0.66, 1.273, 23.756], [4.766, 3.021, 23.333], [6.309, 8.52, 17.605], [0.664, 4.769, 23.755], [3.788, 3.896, 15.585], [3.473, 8.272, 23.697], [6.208, 9.965, 19.282], [10.015, 3.021, 23.331], [10.092, 6.939, 15.637], [8.282, 7.708, 15.961], [7.818, 9.624, 16.491], [6.24, 10.019, 21.935], [8.763, 6.523, 21.746], [5.127, 3.381, 18.808], [2.132, 2.485, 17.948], [8.878, 5.132, 13.068], [10.272, 4.123, 19.62], [10.288, 5.144, 14.937], [7.772, 2.482, 17.381], [1.229, 8.075, 15.86], [2.5, 9.589, 14.255], [4.345, 1.401, 16.413], [6.662, 4.817, 17.297], [5.972, 9.828, 13.137], [7.942, 6.997, 18.594], [9.903, 7.477, 13.609], [7.533, 0.935, 20.064], [2.969, 6.922, 17.806], [1.625, 3.352, 14.704]]}, "run_times": ["melt and quench of 2 cells with the learned potential PET-MAD, 64 runs (160 atoms): 2,636 to 7,212 s each on 4 vCPUs (AMD EPYC, Intel Xeon).", "r²SCAN relaxation, 127 runs (160 atoms): 93 to 1,221 s each on 16 vCPUs (AMD EPYC, Intel Xeon).", "HSE06 single point, 4 runs (160 atoms): 686 to 1,504 s each on 16 vCPUs (AMD EPYC, Intel Xeon)."]}